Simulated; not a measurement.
{"formula": "Sc13Ni2", "space_group": "P-1", "property": "orbital make-up of the electronic states", "method": {"name": "r²SCAN, with Löwdin's projections of the states", "program": "our DFT code", "known_error": "In our tests on 61 crystals, our DFT code and VASP agreed within 0.05 eV on a centre and 1 point on a share nine times in ten, but another choice of orbitals often changes a share by 10 to 60% of itself, and typically moves a centre by 0.1 eV, or by 0.3 for an early metal's d and 0.7 for a metal's p."}, "notes": ["Our DFT code projects the states on free atoms' orbitals, made orthogonal by Löwdin's method, and our own script averages over energy, so counts and shares are approximate.", "A shell's centre is the mean energy of the middle 80% of its filled states, over all its element's atoms, and its marks are the means around their 10% and 90% points. Its count includes its share of the bonds, so a formally empty shell has one too.", "Energies are from the Fermi level, and states are counted down to −12 eV, or −17 for Sc 3d. A shell may have gaps between its marks, so its centre is a mean and needn't be a level. Weight in a distant band can pull a mark far out, and the centre too.", "Densities of states are of both spins, and are converged to about 5%, except beside narrow peaks and in dips. Those at the Fermi level are averaged over about 0.1 eV, so beside a steep edge they take in its tail.", "The rest of the states lies in shells that aren't named, such as most elements' outer s, or in no orbital, as between the atoms. Most metals' empty p shells aren't projected on, so their neighbours' counts and shares take in part of that weight.", "The d shell of Sc is wide enough to take in part of the neighbours' states, so its weight in the filled states and at the Fermi level can be too high.", "The remaining notes are on the crystal's structure and ground state.", "r²SCAN can give a metal moments that are too large, or that the real one lacks, and can choose the wrong order."], "caution": "The crystal's structure or ground state is in some doubt; see the notes after the results.", "values": {"filled_shells": {"Sc 3d": {"electrons_per_atom": 1.9, "centre_eV": -1.05, "lower_mark_eV": -2.5, "upper_mark_eV": -0.2}, "Ni 3d": {"electrons_per_atom": 8.8, "centre_eV": -2.25, "lower_mark_eV": -2.6, "upper_mark_eV": -1.5}}, "states_at_the_fermi_level_per_eV_per_atom": 0.96, "mean_states_per_eV_per_atom_in_ranges_from_the_fermi_level": {"−1.5 to 0 eV": 1.03, "−0.3 to 0 eV": 1.15, "0 to 0.3 eV": 1.04, "0 to 1.5 eV": 1.42}, "shares_at_the_fermi_level_percent": {"Sc 3d": 82, "Ni 3d": 4, "the rest": 14}, "states_at_the_fermi_level_per_eV_per_atom_of_its_element": {"Sc 3d": 0.91, "Ni 3d": 0.27}}, "structure": {"cell": {"a": 6.089, "b": 7.562, "c": 8.319, "alpha": 63.94, "beta": 80.16, "gamma": 80.91}, "sites": [["Sc", "1a", 0, 0, 0], ["Sc", "2i", 0.0302, 0.2059, 0.3412], ["Sc", "2i", 0.1837, 0.6414, 0.3594], ["Sc", "2i", 0.2461, 0.5859, 0.0011], ["Sc", "2i", 0.2835, 0.353, 0.7651], ["Sc", "2i", 0.4443, 0.0582, 0.1565], ["Sc", "2i", 0.4899, 0.7676, 0.5694], ["Ni", "2i", 0.185, 0.0743, 0.6691]], "relaxed_in": "r²SCAN", "starting_structure": "a calculated one from the Alexandria database"}, "ground_state": {"method": "r²SCAN", "program": "our DFT code", "energy_above_hull_meV_per_atom": 85, "magnetic_order": "antiferromagnetic", "kind_of_order_is_decided_in_this_method": false}, "notes_on_the_results": {"notes": ["Within 1.5 eV of the Fermi level the density of states, per eV and atom and averaged over about 0.1 eV, is highest (1.60) at the upper end of that range. Within 1.5 eV of the Fermi level it is lowest (0.71) at the lower end of that range.", "The remaining notes are on the crystal's structure and ground state.", "The magnetic order is undecided, since the lowest states are too close to rank with confidence."]}, "run_times": {"this_property": ["Our DFT code, r²SCAN single point with density of states (30 atoms, 80 k-points, 504-point k-mesh for the density of states, spin-polarised): 39 min on 32 vCPUs (Intel Xeon)."]}}